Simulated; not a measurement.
{"title": "A matched pair for the selective deposition of HfO₂: HfCl₄, with BuSH as the inhibitor, on Cu(111) and on chlorinated Si₃N₄", "precursor": "HfCl₄ [hafnium tetrachloride]", "inhibitor": "BuSH [butanethiol]", "co-reactant": "H₂O [water]", "series": ["Selective deposition: HfCl₄ [hafnium tetrachloride], after BuSH [butanethiol], on two surfaces. The first is bare Cu(111), and the second is each member in turn"], "method": "Plane-wave PAW DFT, on periodic slabs. Learned potentials quenched any glass and proposed the poses and paths, and r²SCAN+rVV10 refined the lowest, so it gives the structures, bond lengths and charges. The other functionals' energies are single points on those structures, with hybrids only where the slab has a gap. A lower pose or path may exist, and only a few sorts of first reaction were searched. On a layer those were up to three sorts at what is left of the surface, and one attack on the inhibitor.", "known_errors": "Such calculations failed our test of whether they predict a measured selectivity. A kinetic rule, which we fixed beforehand, turned their energies into a call of growth on one surface, on the other, or with no selectivity. It was right for 22 of 50 published cases (44%), where always saying “no selectivity” is right for 25. Of the 25 selective cases it got 6 and had 3 backwards, and it called 9 of the other 25 selective. Where all the functionals agreed it was right for 19 of 38. On 24 further cases it got 11, as does that same guess. This tests the slabs, the energies and that rule together, and says nothing of any one energy's accuracy. The simpler comparisons of rates that are given here weren't tested themselves, and neither they nor the methods' agreement should be read as a forecast of whether or where a film grows. Each surface is one small, ideal patch, which is taken to stay as it is. A rate is that of the most reactive site that was found, however scarce, so a face with few such sites can seem as reactive as one with many. Steps, grain boundaries, dirt, later reactions, the precursor's decomposition in the gas and the growth of nuclei are left out, so a ratio of first steps' rates isn't a film's selectivity. This method's transition states missed our check against measurements: r²SCAN+rVV10 put 18 of 19, mostly of small molecules on silicon and metals, lower against the gas than experiments do, and was off by 0.38 eV on average (76% of their mean size, or 3.7 decades in a rate at 250 °C), and rev-vdW-DF2 by 0.30 eV (59%). A second check judged r²SCAN+rVV10's mean errors by pass marks that we fixed beforehand. Its measurements are mostly of small molecules, and its desorptions mostly of weakly bound ones, near 200 K. The 55 free-energy barriers to desorption from metals were 22% off, mostly too high, which passes, but is no better than guessing one value for all (rev-vdW-DF2 was 30% off, mostly too low, and misses). Without Au and Ag r²SCAN+rVV10's error is 32%, which would miss. The 31 on bare oxides and graphite were 18% off, which passes (rev-vdW-DF2 was 29% off, and misses). The 20 prefactors of desorption were 1.5 decades off, mostly too high, which only just passes, but is no better than guessing one value for all. The 16 free-energy barriers to a first reaction on metals were 26% off, mostly too low, which misses (rev-vdW-DF2 was 26% off, mostly too low, and misses). The 14 free-energy barriers to a layer's decomposition on metals were 51% off, mostly too high, which misses, and is no better than guessing one value for all (rev-vdW-DF2 was 50% off, and misses). The worst was four times too high, in a perfect layer that left its fragments no free site, and 3 more layers gave no value. The 10 chances that a precursor reacts at a collision were 4.2 decades off, too high in 8, which misses, and is no better than guessing one value for all (rev-vdW-DF2 was 4.0 decades off, too high in 8, and misses). About half of those references are our estimates from the dose that saturates a face, whereas the calculation is for its best site. The 12 chances that H₂ or CH₄ reacts at a collision with a metal were 1.6 decades off, too high in 12, which passes (rev-vdW-DF2 was 1.0 decades off, too high in 10, and passes). The 43 full layers' densities were 27% off, which misses. On metals the outcome was right for 42 of 43 molecules that react on heating, and 18 of 27 that leave whole, which misses. Another 5 of its slowest cases hadn't ended. No rate was checked for a precursor of Mo, Ru or Hf, on a native oxide, or for any precursor on a layer.", "definitions": "Energies are electronic ones, in eV, with no zero-point term. A binding energy, a top and a reaction energy count from the surface and the molecule apart, and are negative where they lie lower. A reaction's top is its highest saddle, or what stands in for one, and its products may lie higher still. Its barrier is that top above the whole molecule's bound state, as it's given. No barrier was searched between that state and the gas or a path's start, so the desorption barrier is taken as the binding's size. A reaction's values are those of the site where its path was followed, and its product may lie lower at another. A table of the fastest reaction's rates takes each method's own fastest at each temperature. But on a layer each reaction's way in from the gas was followed too, and gives the top where it's the harder step. A layer's loss counts from the intact layer, with any co-reactant apart. It's that of one of the better-held molecules, so a weaker one may go sooner, and the last ones later. A method that has no value for it is given r²SCAN+rVV10's in the fates. Those and the uptakes are a freshly dosed layer's, before any co-reactant. A star marks what is bound to the surface, and ·H a molecule or ligand that has taken up a hydrogen.", "rates": {"about": "Rates are by transition-state theory, from each named method's energies on r²SCAN+rVV10's structures, with a value for each temperature. The spread is the range of the methods' logarithms. rev-vdW-DF2 and optB88-vdW are close kin, so their agreement shows little. Gases are ideal, with their translation, rigid rotation, symmetry number and spin. Calculated vibrations are r²SCAN+rVV10's harmonic ones, of the whole molecule and of the surface's light atoms that it engages. A small imaginary one counts as real, and any under 50 cm⁻¹ is raised to that. Vibrations from the clean face are r²SCAN+rVV10's harmonic ones for the same sort of state without the inhibitor, so they leave out any entropy that crowding takes. Estimated vibrations come from a rule of ours, which turns a gas's rigid motions into soft vibrations and is fitted to calculated ones, so their prefactors are only typical ones. On 919 calculated states, most of them outside that fit, it misses the free energy's thermal part by 12% on average (about 13-fold in a rate at 280 °C), and by far more with bulky ligands, so it's shifted to match a like calculated state where there is one. Every site is taken to cover 0.2 nm², to match the calculated one, to ignore its neighbours and to trap each molecule that strikes it while it's empty. Desorption follows from that by detailed balance. “At once” marks a constant over kT/h, about 10¹³ s⁻¹, where this theory fails and no spread is given. A reaction's rate is how fast an unreacted site is converted for good, if that were its only reaction. A product can fall back until its by-product leaves, or until a further step uses it up, which is assumed to take a second. Only the time that a site spends unreacted is counted, so a rate can exceed that step's. A layer's group that leaves as a molecule counts as lost only once it's in the gas. An H atom that splits off an arriving molecule on a metal is assumed not to return. The rate includes the wait for a molecule, so it can't exceed the collisions, and methods that all reach that limit may still differ on the barrier. Tunnelling, other conformers and a weakly bound molecule's free gliding are left out, so the spread isn't the whole error. These are single steps on an ideal face, and not rates of growth.", "celsius": [150, 250, 350], "pressures_Pa": {"precursor": 10, "inhibitor": 100, "co-reactant": 100}}, "surfaces": {"Cu(111)": {"is": "bare Cu(111)", "work_function_eV": {"r²SCAN+rVV10": 4.93}}, "chlorinated Si₃N₄": {"is": "β-Si₃N₄(0001) with 6.0 Cl and 6.0 NH per nm²", "note": "The crystal's own narrow channels run straight through the slab, to its held back. Its lowest empty level lies at its back.", "slab's_band_edges_from_the_vacuum_eV": {"r²SCAN+rVV10": {"highest_filled": -6.46, "lowest_empty": -1.82}, "HSE06-D3(BJ)": {"highest_filled": -7.08, "lowest_empty": -2.04}}}}, "precursor_on_the_clean_surfaces": {"Cu(111)": {"cell": "0.88 nm², 64 atoms before the gas, 4×4 k-points and 510 eV", "whole_molecule": {"held_by": "4 bonds between its Hf and the face's Cu and 3 bonds between its Cl and the face's Cu", "shortest_distances_Å": {"its Hf to the face's Cu": 2.51, "its Cl to the face's Cu": 2.43}, "its_most_stretched_bond": "Hf–Cl, by 8%", "bader_charge_of_the_bound_molecule_e": -0.3, "binding_energy_eV": {"r²SCAN+rVV10": -1.24, "rev-vdW-DF2": -0.72, "optB88-vdW": -0.78, "spread": "0.52 eV (42%)"}, "vibrations": "calculated", "desorption": {"log10_prefactor_per_second_at_250_C": 16.5, "log10_rate_constant_per_second": {"r²SCAN+rVV10": [3.0, 5.6, 7.4], "rev-vdW-DF2": [9.2, 10.6, 11.6], "optB88-vdW": [8.5, 10.1, 11.1], "spread": [6.2, 5.0, 4.2]}}}, "fastest_reaction_by_r²SCAN+rVV10_at_250_C": {"equation": "HfCl₄ → HfCl₃* + Cl*", "doubts": ["Some of these results are doubtful; see the notes after them."], "sort": "scission of its Hf–Cl bond", "lengths_at_its_top_Å": {"Hf–Cl, parting": 2.95}, "bader_charge_of_the_gas's_atoms_at_its_end_e": -0.21, "reaction_energy_eV": {"r²SCAN+rVV10": -1.19, "rev-vdW-DF2": -0.71, "optB88-vdW": -0.77, "spread": "0.48 eV (40%)"}, "vibrations": "calculated", "log10_prefactor_per_second_at_250_C": 12.8, "notes_on_the_results": {"doubts": ["By r²SCAN+rVV10 at 250 °C its product mostly falls back, so its rate rests on the assumed further step, and would be higher if that is quicker, as when its parts move apart on the metal or one of them desorbs."]}}}, "chlorinated Si₃N₄": {"cell": "1.50 nm², 141 atoms before the gas, 1×1 k-points and 510 eV", "whole_molecule": {"held_by": "no bond or hydrogen bond, going by distances", "shortest_distances_Å": {"its Cl to the face's Cl": 3.65}, "bader_charge_of_the_bound_molecule_e": 0.01, "binding_energy_eV": {"r²SCAN+rVV10": -0.33, "rev-vdW-DF2": -0.29, "optB88-vdW": -0.44, "HSE06-D3(BJ)": -0.46, "ωB97M-V": -0.38, "spread": "0.17 eV (52%)"}, "vibrations": "calculated", "desorption": {"log10_rate_constant_per_second": {"r²SCAN+rVV10": ["at once", "at once", "at once"], "rev-vdW-DF2": ["at once", "at once", "at once"], "optB88-vdW": [12.2, 13.0, "at once"], "HSE06-D3(BJ)": [11.9, 12.7, "at once"], "ωB97M-V": [12.9, "at once", "at once"]}}}, "fastest_reaction_by_r²SCAN+rVV10_at_250_C": {"equation": "HfCl₄ → HfCl₄, which only trades Cl with the face, and is left with no bond to it", "doubts": ["Some of these results are doubtful; see the notes after them."], "sort": "a reaction in which the face's Si–Cl bond parts", "lengths_at_its_top_Å": {"Si–Cl, parting": 2.88, "Cl–Si, forming": 3.17}, "bader_charge_of_the_gas's_atoms_at_its_end_e": -0.19, "reaction_energy_eV": {"r²SCAN+rVV10": -0.32, "rev-vdW-DF2": -0.28, "optB88-vdW": -0.42, "HSE06-D3(BJ)": -0.45, "ωB97M-V": -0.37, "spread": "0.17 eV (53%)"}, "vibrations": "calculated", "log10_prefactor_per_second_at_250_C": 11.8, "notes_on_the_results": {"doubts": ["Its product is a neutral HfCl₄ with no bond to the face, which could desorb. That wasn't calculated, so its rate isn't that of anything's staying, and leaves out any escape before that product falls back."]}}, "other_reactions": [{"equation": "N–H* + HfCl₄ → N–HfCl₃* + HCl", "doubts": ["Some of these results are doubtful; see the notes after them."], "r²SCAN+rVV10": {"reaction_energy_with_the_by_product_in_the_gas_eV": 1.91}, "notes_on_the_results": {"doubts": ["Another proposed path, which might be lower, came to nothing in DFT."]}}]}}, "inhibitor_on_the_clean_surfaces": {"Cu(111)": {"cell": "0.88 nm², 64 atoms before the gas, 4×4 k-points and 510 eV", "whole_molecule": {"held_by": "1 bond between its S and the face's Cu", "shortest_distances_Å": {"its S to the face's Cu": 2.34}, "bader_charge_of_the_bound_molecule_e": 0.05, "binding_energy_eV": {"r²SCAN+rVV10": -1.14, "rev-vdW-DF2": -0.9, "optB88-vdW": -1.0, "spread": "0.24 eV (21%)"}, "vibrations": "calculated", "desorption": {"log10_prefactor_per_second_at_250_C": 17.3, "log10_rate_constant_per_second": {"r²SCAN+rVV10": [4.6, 7.0, 8.7], "rev-vdW-DF2": [7.4, 9.3, 10.6], "optB88-vdW": [6.3, 8.4, 9.9], "spread": [2.8, 2.3, 1.9]}}}, "fastest_reaction_by_r²SCAN+rVV10_at_250_C": {"equation": "BuSH → SBu* + H*, by S–H scission", "doubts": ["Some of these results are doubtful; see the notes after them."], "sort": "scission of its S–H bond", "lengths_at_its_top_Å": {"S–H, parting": 1.67}, "bader_charge_of_the_gas's_atoms_at_its_end_e": -0.68, "reaction_energy_eV": {"r²SCAN+rVV10": -1.89, "rev-vdW-DF2": -1.42, "optB88-vdW": -1.44, "spread": "0.47 eV (25%)"}, "vibrations": "calculated", "log10_prefactor_per_second_at_250_C": 13.1, "notes_on_the_results": {"doubts": ["Its reaction energy is that of a lower form of the product, to which no way was calculated."]}}, "other_reactions": [{"equation": "BuSH → SH* + C₄H₉*", "doubts": ["Some of these results are doubtful; see the notes after them."], "r²SCAN+rVV10": {"reaction_energy_eV": -1.34}, "notes_on_the_results": {"doubts": ["At 250 °C its product mostly falls back.", "Its reaction energy is that of a lower form of the product, to which no way was calculated."]}}]}, "chlorinated Si₃N₄": {"cell": "1.50 nm², 141 atoms before the gas, 1×1 k-points and 510 eV", "whole_molecule": {"held_by": "no bond or hydrogen bond, going by distances", "shortest_distances_Å": {"its H to the face's Cl": 2.8}, "bader_charge_of_the_bound_molecule_e": 0.0, "binding_energy_eV": {"r²SCAN+rVV10": -0.37, "rev-vdW-DF2": -0.35, "optB88-vdW": -0.49, "HSE06-D3(BJ)": -0.43, "ωB97M-V": -0.42, "spread": "0.14 eV (38%)"}, "vibrations": "calculated", "desorption": {"log10_rate_constant_per_second": {"r²SCAN+rVV10": ["at once", "at once", "at once"], "rev-vdW-DF2": ["at once", "at once", "at once"], "optB88-vdW": [11.9, 12.8, "at once"], "HSE06-D3(BJ)": [12.6, "at once", "at once"], "ωB97M-V": [12.7, "at once", "at once"]}}}, "fastest_reaction_by_r²SCAN+rVV10_at_250_C": {"equation": "Cl* + BuSH → SBu* + HCl", "sort": "condensation of its S–H with the face's Cl", "lengths_at_its_top_Å": {"Cl–Si, parting": 3.03, "H–S, parting": 1.35, "H–Cl, forming": 2.5, "S–Si, forming": 2.57}, "reaction_energy_with_the_by_product_in_the_gas_eV": {"r²SCAN+rVV10": 0.26, "rev-vdW-DF2": 0.22, "optB88-vdW": 0.15, "HSE06-D3(BJ)": 0.15, "ωB97M-V": 0.21, "spread": "0.11 eV (42%)"}, "desorption_barrier_of_the_by_product_eV": {"r²SCAN+rVV10": 0.23, "rev-vdW-DF2": 0.21, "optB88-vdW": 0.27, "HSE06-D3(BJ)": 0.24, "ωB97M-V": 0.21, "spread": "0.06 eV (26%)"}, "vibrations": "calculated", "log10_prefactor_per_second_at_250_C": 10.8}}}, "inhibitor_layers": {"Cu(111)": {"form": "a layer of C₄H₉S from BuSH, held by S–Cu bonds (BuSH → C₄H₉S* + ½ H₂)", "molecules_in_the_cell": 9, "molecules_per_nm2": 6.1, "height_Å": 7.9, "bonds_to_the_face": {"S–Cu": {"for_each_molecule": 3.0, "mean_Å": 2.31}}, "share_of_the_face_hidden_from_above": 0.97, "widest_opening_from_above_Å": 0.4, "widest_opening_with_one_missing_Å": 2.2, "energy_of_adding_the_first_eV": {"r²SCAN+rVV10": -1.59, "rev-vdW-DF2": -1.2, "optB88-vdW": -1.23, "spread": "0.39 eV (25%)"}, "loss_by_heat": {"equation": "C₄H₉S* → C₄H₉* + S*", "doubts": ["Some of these results are doubtful; see the notes after them."], "reaction_energy_eV": {"r²SCAN+rVV10": 1.39, "rev-vdW-DF2": 1.29, "optB88-vdW": 1.25, "spread": "0.14 eV (10%)"}, "vibrations": "calculated and estimated", "log10_rate_of_crossing_its_top_per_molecule_per_second": {"r²SCAN+rVV10": [-5.1, -1.6, 0.7], "rev-vdW-DF2": [-3.7, -0.5, 1.7], "optB88-vdW": [-3.4, -0.3, 1.9], "spread": [1.7, 1.3, 1.2]}, "notes_on_the_results": {"doubts": ["By r²SCAN+rVV10 at 250 °C its product mostly falls back, so its rate of crossing is an upper limit on its decomposing by this path.", "In C₄H₉S* → C₄H₉* + S* nothing was followed to the gas. Its products lie where the path ended, which may be far above their lowest places. So the molecule may decompose nearly as fast as it crosses that top."]}}, "loss_by_H₂O": {"equation": "C₄H₉S* + H₂O → BuSH + OH*", "doubts": ["Some of these results are doubtful; see the notes after them."], "reaction_energy_with_the_by_product_in_the_gas_eV": {"r²SCAN+rVV10": 1.75, "rev-vdW-DF2": 1.65, "optB88-vdW": 1.76, "spread": "0.11 eV (6%)"}, "the_same_with_the_product_settled_to_a_lower_form_which_the_rates_do_not_use_eV": {"r²SCAN+rVV10": 1.51, "rev-vdW-DF2": 1.42, "optB88-vdW": 1.52, "spread": "0.10 eV (7%)"}, "vibrations": "calculated", "notes_on_the_results": {"doubts": ["A stretch of its way has no located saddle, and a higher one may lie there.", "This is of H₂O's binding. No bound state of the whole molecule was found."]}}}, "chlorinated Si₃N₄": {"no_layer": "No layer was built, since by r²SCAN+rVV10 the whole molecule leaves within a second even at 100 °C, and no reaction that was found would leave a lasting product within an hour at 1 kPa and up to 400 °C."}}, "precursor_on_a_full_layer": {"Cu(111)": {"note": "These take the layer as given, though r²SCAN+rVV10 doesn't show it to stay at 350 °C.", "cell": "1.48 nm², with 234 atoms in the slab and its layer, 2×2 k-points and a cutoff of 510 eV", "whole_molecule": {"held_by": "no bond or hydrogen bond, going by distances", "shortest_distances_Å": {"its Hf to an inhibitor's H": 2.91}, "height_of_its_Hf_above_the_undisturbed_layer's_highest_heavy_atom_Å": 3.7, "bader_charge_of_the_bound_molecule_e": -0.02, "binding_energy_eV": {"r²SCAN+rVV10": -0.3, "rev-vdW-DF2": -0.29, "optB88-vdW": -0.44, "spread": "0.15 eV (50%)"}, "vibrations": "estimated", "desorption": {"log10_rate_constant_per_second": {"r²SCAN+rVV10": ["at once", "at once", "at once"], "rev-vdW-DF2": ["at once", "at once", "at once"], "optB88-vdW": [12.5, "at once", "at once"]}}}, "fastest_reaction_by_r²SCAN+rVV10_at_250_C": {"equation": "HfCl₄ → HfCl₃* + Cl*", "doubts": ["Its way in between the inhibitors wasn't followed all the way from the gas, and may have a higher point.", "Some of these results are doubtful; see the notes after them."], "sort": "scission of its Hf–Cl bond", "lengths_at_its_top_Å": {"Hf–Cl, parting": 3.44}, "vibrations": "from the clean face and estimated", "log10_prefactor_per_second_at_250_C": 12.7, "notes_on_the_results": {"doubts": ["Its product is a neutral HfC₄H₉SCl₃ with no bond to the face or the layer, which could desorb. That wasn't calculated, so its rate isn't that of anything's staying, and leaves out any escape before that product falls back.", "The search moved inhibitors by up to 2.3 Å across the face, and the energies include that. No barrier to those moves was calculated, so the layer may block more than this shows.", "Other bonds changed too, or an inhibitor was pushed up, and the energies include that."]}}}}, "precursor_on_a_layer_with_one_molecule_missing": {"Cu(111)": {"note": "These take the layer as given, though r²SCAN+rVV10 doesn't show it to stay at 350 °C.", "cell": "1.48 nm², with 220 atoms in the slab and its layer, 2×2 k-points and a cutoff of 510 eV", "not_searched": ["The products of scission of its Hf–Cl bond didn't keep their bonds as DFT relaxed them."], "whole_molecule": {"held_by": "no bond or hydrogen bond, going by distances", "shortest_distances_Å": {"its Hf to an inhibitor's H": 3.04}, "height_of_its_Hf_above_the_undisturbed_layer's_highest_heavy_atom_Å": 1.5, "bader_charge_of_the_bound_molecule_e": 0.01, "binding_energy_eV": {"r²SCAN+rVV10": -0.52, "rev-vdW-DF2": -0.45, "optB88-vdW": -0.69, "spread": "0.24 eV (46%)"}, "vibrations": "estimated", "desorption": {"log10_prefactor_per_second_at_250_C": 16.5, "log10_rate_constant_per_second": {"r²SCAN+rVV10": [11.6, 12.6, "at once"], "rev-vdW-DF2": [12.4, "at once", "at once"], "optB88-vdW": [9.6, 10.9, 11.8], "spread": [2.8, null, null]}}}}}, "comparison": {"about": "These are calculated steps on ideal slabs, and no forecast of whether or where a film grows, even where the methods agree. A rule that we built on such steps called 22 of 50 published cases of selective deposition rightly (44%), where always saying “no selectivity” gets 25. What follows comes from the same states as the rates above. The precursor's uptake is how often an empty site gains it for at least a second. Where the bound molecule stays that long, every collision is assumed to count, less any that a calculated saddle before that state turns back. Otherwise it's the collisions times the chance of its likeliest reaction that leaves its central atom there. It has a range where a product can fall back or carry that atom off, or where the whole molecule, if it ignored its neighbours, would fill most sites but leaves within a second, as the further step that uses that state up takes a second or no time. Where r²SCAN+rVV10 has a by-product leave within that second, its calculated exit is the further step, and gives no range. By our own criterion the inhibitor stays where a lone molecule takes the layer's form within 100 s at 100 Pa, and then can't return to the gas within a second. A form that loses an H to a metal, or an acidic one to a bare metallic nitride's N or a metal's adsorbed O (whose hop to the metal is assumed), stays instead unless it's over 0.2 eV uphill in free energy, with that H adsorbed or gone as H₂ at 0.1 Pa, and always where we lack the H's energy. The layer is then taken to be complete, unless heat removes one of its molecules, or takes one over the top of a scission on a metal (other than a β hydrogen's), within a second, which may only thin it, and the precursor then has no rate. Nor has it where a form that wouldn't last crosses such a top, or loses one of two fragments other than H, sooner than it returns to the gas. Otherwise, where no form stays the surface is taken to be clean, though a few molecules may still break there, and where only another form does, whose layer wasn't calculated, the precursor has no rate. A layer is full by our own cut-off on what a further molecule gains, and a missing molecule's site is as it was before the inhibitor came. Further bonds, cross-links and reactions of a molecule's leftover ligands are left out, and only a few sorts of loss were searched. A form that has given off a by-product is assumed not to return, though on a hydroxylated oxide it might, by taking a neighbouring OH's proton.", "the_inhibitor's_fate": {"Cu(111)": {"r²SCAN+rVV10": ["stays", "stays", "may decompose"], "rev-vdW-DF2": ["stays", "stays", "may decompose"], "optB88-vdW": ["stays", "stays", "thins or decomposes"]}, "chlorinated Si₃N₄": {"r²SCAN+rVV10": ["reacts too slowly to stay", "reacts too slowly to stay", "reacts too slowly to stay"], "rev-vdW-DF2": ["reacts too slowly to stay", "reacts too slowly to stay", "reacts too slowly to stay"], "optB88-vdW": ["reacts too slowly to stay", "reacts too slowly to stay", "reacts too slowly to stay"], "HSE06-D3(BJ)": ["reacts too slowly to stay", "reacts too slowly to stay", "reacts too slowly to stay"], "ωB97M-V": ["reacts too slowly to stay", "reacts too slowly to stay", "reacts too slowly to stay"]}}, "log10_of_the_precursor's_uptake_on_Cu(111)_over_that_on_chlorinated Si₃N₄": {"without the inhibitor": {"r²SCAN+rVV10": ["41.4 to 44.4", "31.2 to 36.7", "24.3 to 31.5"], "rev-vdW-DF2": ["35.4 to 44.2", "26.4 to 36.6", "20.3 to 31.3"], "optB88-vdW": ["34.7 to 42.8", "25.8 to 35.4", "19.8 to 30.4"], "spread": [6.7, 5.4, 4.5]}}, "at_250_C": {"the inhibitor": "By r²SCAN+rVV10, on Cu(111) the inhibitor stays, and on chlorinated Si₃N₄ it reacts too slowly to stay. On Cu(111) heat breaks up a better-held molecule of the layer in very roughly 10^2 s (C₄H₉S* → C₄H₉* + S*, +1.4 eV), though its fragments lie so high, where its path ended, that they would nearly always rejoin. What that leaves can differ from the calculated gap.", "without the inhibitor": "By r²SCAN+rVV10, on Cu(111) the precursor is taken up by reacting (HfCl₄ → HfCl₃* + Cl*), at about 10^-1 s⁻¹, or at about 10^4 s⁻¹ if that product, which can fall back, is used up at once. On chlorinated Si₃N₄ the precursor is taken up by reacting (N–H* + HfCl₄ → N–HfCl₃* + HCl), at under 10^-10 s⁻¹. On chlorinated Si₃N₄ that reaction may have an easier way than the one that is given, so the rate may be too low. Its calculated uptake is at least tenfold faster on Cu(111) by all 3 methods."}}}